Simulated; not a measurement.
{"formula": "LaZr9O20", "space_group": "P1", "property": "surface energy and band edges", "of": {"face": "(1 0 0)", "terminations": ["half a plane of O, with ZrO at 0.31 Å beneath it as cut", "half a plane of O, with Zr2O at 0.67 Å beneath it as cut"]}, "method": {"name": "r²SCAN on a slab", "program": "dft"}, "notes": ["The cut leaves half of one plane on each side, and a face that ends in a whole plane can have very different values.", "The cut breaks 15.1 Zr–O (2.04 to 2.42 Å) and 3.3 La–O (2.35 to 2.42 Å) bonds per nm², for the two new faces together.", "The slab's two sides differ, so its energy and stress are their means, and any pair of numbers is in the order of the terminations.", "The slab is bare and stoichiometric. A learned potential (PET-OMat) chose its cut.", "The remaining notes are on the crystal's structure and ground state.", "Where the moments lie on non-metals, the gap in r²SCAN can be far narrower than a hybrid functional's.", "r²SCAN can choose the wrong magnetic order, or give one to a crystal that really has none."], "caution": "Some of these results are doubtful; see the notes after them.", "values": {"mean_surface_energy_J_per_m2": null, "ionisation_energy_eV": null, "electron_affinity_eV": null}, "structure": {"cell": {"a": 6.369, "b": 7.333, "c": 8.425, "alpha": 75.19, "beta": 77.26, "gamma": 71.09}, "sites": [["La", "1a", -0.0005, -0.0017, 0.0002], ["Zr", "1a", 0.1982, 0.3097, 0.6034], ["Zr", "1a", 0.2042, 0.8151, 0.6034], ["Zr", "1a", 0.3876, 0.1026, 0.2209], ["Zr", "1a", 0.4182, 0.6161, 0.2086], ["Zr", "1a", 0.5881, 0.9139, 0.8062], ["Zr", "1a", 0.6098, 0.4273, 0.7934], ["Zr", "1a", 0.794, 0.7022, 0.4175], ["Zr", "1a", 0.804, 0.2099, 0.4014], ["Zr", "1a", 0.9769, 0.5021, 0.0102], ["O", "1a", 0.0221, 0.2074, 0.1708], ["O", "1a", 0.133, 0.5645, 0.4226], ["O", "1a", 0.1518, 0.6472, 0.0929], ["O", "1a", 0.1806, 0.1349, 0.4433], ["O", "1a", 0.2421, 0.9838, 0.7498], ["O", "1a", 0.3171, 0.5166, 0.6894], ["O", "1a", 0.3432, 0.3542, 0.0059], ["O", "1a", 0.3996, 0.9186, 0.052], ["O", "1a", 0.4083, 0.7928, 0.3716], ["O", "1a", 0.5124, 0.3152, 0.283], ["O", "1a", 0.5332, 0.1593, 0.6024], ["O", "1a", 0.5982, 0.7265, 0.6439], ["O", "1a", 0.6222, 0.5825, 0.9652], ["O", "1a", 0.6679, 0.1326, 0.8807], ["O", "1a", 0.7227, 0.9593, 0.2451], ["O", "1a", 0.7698, 0.547, 0.2409], ["O", "1a", 0.8138, 0.3868, 0.5571], ["O", "1a", 0.9165, 0.9131, 0.5008], ["O", "1a", 0.9274, 0.7721, 0.8309], ["O", "1a", 0.9814, 0.3438, 0.8278]], "relaxed_in": "r²SCAN", "starting_structure": "a calculated one from the Alexandria database", "slab": {"atoms": 90, "thickness_A": 17.9, "surface_cell": {"a": 7.33, "b": 8.43, "gamma": 75.2}}}, "ground_state": {"method": "r²SCAN", "program": "dft", "energy_above_hull_meV_per_atom": 80, "magnetic_order": "ferromagnetic", "kind_of_order_is_decided_in_this_method": false}, "notes_on_the_results": {"notes": ["As cut, the slab has an electric field inside, from a polar cut or from charge that passes between its sides, and it wasn't relaxed. Another termination of this face needn't have one. Such a field tilts a slab's levels, and makes its energy depend on its thickness. So its figures are unreliable, and none is given as a value.", "The remaining notes are on the crystal's structure and ground state.", "Learned potentials relaxed some other structures of this formula and put them higher, and DFT didn't calculate them, so one may still be lower.", "The magnetic order is undecided, since the lowest states are too close to rank with confidence.", "The gap depends on the order: in r²SCAN and on the same k-points, another state, with opposed spins and no net moment, has a gap that is 0.07 eV wider."], "on_the_method": {"known_error": "None applies, since it gives no value."}}, "run_times": {"this_property": ["The learned potential PET-OMat, first guess at the structure, which DFT may not use (30 atoms): 16 s on 4 vCPUs (AMD EPYC).", "The learned potential PET-OMat, screening and relaxations of candidate slabs, 8 runs: from 9 s (at most 96 atoms) to 9.0 min (at most 200 atoms, 9 faces) on 16 vCPUs, summing to 24 min.", "r²SCAN single point, 26 runs (spin-polarised): from 17 s (30 atoms, 48 k-points) to 14 min (180 atoms, 6 k-points, cell with vacuum) on 16 vCPUs, summing to 2.0 h.", "r²SCAN single point, 3 runs (180 atoms, spin-polarised, cell with vacuum): from 20 min (30 k-points) to 48 min (32 k-points) on 32 vCPUs (Intel Xeon), summing to 1.7 h.", "r²SCAN single point (30 atoms, 99 k-points, spin-polarised): 2.2 min on 4 vCPUs (Intel Xeon 6975P-C).", "r²SCAN relaxation in a fixed cell, 4 runs (spin-polarised, cell with vacuum): from 89 s (60 atoms, 4 k-points, 14 steps) to 15 min (180 atoms, 6 k-points, 16 steps) on 16 vCPUs, summing to 32 min.", "r²SCAN relaxation in a fixed cell (60 atoms, 25 k-points, spin-polarised, cell with vacuum, 10 steps): 18 s on one H100 GPU.", "r²SCAN single point with band energies, 3 runs (spin-polarised): from 14 s (30 atoms, 24 k-points, bands at 1 k-point) to 12 min (180 atoms, 9 k-points, bands at 14 k-points, cell with vacuum) on 16 vCPUs (AMD EPYC), summing to 25 min.", "HSE06 single point with band energies (30 atoms, 24 k-points, bands at 4 k-points, spin-polarised): 97 s on 16 vCPUs (AMD EPYC).", "HSE06 single point (60 atoms, 9 k-points, spin-polarised, cell with vacuum): 13 min on 16 vCPUs (Intel Xeon).", "Together these used 112 vCPU-hours and 18 s of an H100.", "These runs were for 7 cuts of its faces together."]}}